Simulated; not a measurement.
{"formula": "AgAlS2", "space_group": "I-42d", "property": "surface energy and band edges", "of": {"face": "(1 0 1)", "terminations": ["S, with Al at 0.40 Å beneath it as cut", "Ag, with S at 0.63 Å beneath it as cut"]}, "method": {"name": "r²SCAN on a slab, with HSE06 for the band edges that are marked so", "program": "dft", "known_error": "In our tests on ten faces, ionisation energies were on average 0.4 eV off in HSE06 and 0.8 in r²SCAN, and up to 1.1 and 1.7 too low (MgO), and seven faces' affinities 0.3 and 0.4 eV off on average, and up to 0.9 and 1.2; the surface energy is untested."}, "notes": ["The band edges are the crystal's own, and leave out the face's states in the gap, which either side may hold.", "The cut breaks 8.9 Ag–S (2.57 Å) and 3.0 Al–S (2.26 Å) bonds per nm², for the two new faces together.", "The slab's two sides differ, so its energy and stress are their means, and any pair of numbers is in the order of the terminations.", "The slab is bare and stoichiometric. A learned potential (PET-OMat) chose its cut and starting positions, from which r²SCAN relaxed it, with its middle held. A reconstruction may have been missed.", "The remaining notes are on the crystal's structure and ground state.", "r²SCAN puts Cu's and Ag's filled d levels too high, so such a compound's gap is typically 0.6 to 1.1 eV too narrow, and can close."], "values": {"mean_surface_energy_J_per_m2": 0.54, "ionisation_energy_eV": [6.46, 6.09], "electron_affinity_eV": [3.95, 3.59], "ionisation_energy_hse06_eV": [6.96, 6.56], "electron_affinity_hse06_eV": [3.8, 3.41], "filled_surface_states_above_valence_top_eV": 0.2, "mean_tensile_surface_stress_averaged_over_directions_N_per_m": -0.1, "outer_atoms_move_out_from_slab_middle_A": [{"S": -0.04}, {"Ag": -0.8}]}, "structure": {"cell": {"a": 5.731, "c": 10.342}, "sites": [["Ag", "4a", 0, 0, 0], ["Al", "4b", 0, 0, 0.5], ["S", "8d", 0.2952, 0.25, 0.125]], "relaxed_in": "r²SCAN", "starting_structure": "a measured one from the Crystallography Open Database", "slab": {"atoms": 32, "thickness_A": 20.1, "surface_cell": {"a": 5.73, "b": 6.57, "gamma": 115.9}}}, "ground_state": {"method": "r²SCAN", "program": "dft", "energy_above_hull_meV_per_atom": 0, "magnetic_order": "none"}, "notes_on_the_results": {"notes": ["Relaxing forms new Ag–Ag bonds of 2.85 Å."]}, "run_times": {"this_property": ["The learned potential PET-OMat, first guess at the structure, which DFT may not use (8 atoms): 11 s on 4 vCPUs (Intel Xeon).", "The learned potential PET-OMat, screening and relaxations of candidate slabs, 3 runs (at most 128 atoms): from 78 s (1 face) to 6.2 min (13 faces) on 16 vCPUs (AMD EPYC), summing to 9.0 min.", "r²SCAN single point, 6 runs (cell with vacuum): from 16 s (24 atoms, 16 k-points) to 2.0 min (72 atoms, 8 k-points) on 16 vCPUs, summing to 5.3 min.", "r²SCAN single point, 7 runs: from 8 s (8 atoms, 80 k-points) to 1.9 min (48 atoms, 3 k-points, cell with vacuum) on 4 vCPUs, summing to 4.1 min.", "r²SCAN relaxation in a fixed cell, 6 runs (cell with vacuum): from 43 s (24 atoms, 9 k-points, 4 steps) to 5.6 min (72 atoms, 6 k-points, 5 steps) on 16 vCPUs, summing to 13 min.", "r²SCAN single point with band energies, 3 runs (cell with vacuum): from 99 s (32 atoms, 16 k-points, bands at 29 k-points) to 8.2 min (72 atoms, 8 k-points, bands at 18 k-points) on 16 vCPUs, summing to 12 min.", "r²SCAN single point with band energies (8 atoms, 75 k-points, bands at 1 k-point): 7 s on 4 vCPUs (Intel Xeon).", "HSE06 single point with band energies (8 atoms, 75 k-points, bands at 2 k-points): 25 s on 16 vCPUs (AMD EPYC).", "HSE06 single point, 3 runs (cell with vacuum): from 1.9 min (24 atoms, 4 k-points) to 8.3 min (48 atoms, 3 k-points) on 16 vCPUs (AMD EPYC), summing to 13 min.", "Together these used 14 vCPU-hours.", "These runs were for 3 cuts of its faces together."]}}